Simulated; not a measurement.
{"formula": "C4H4AgN3O2", "space_group": "Pca2_1", "property": "Bader charges", "method": {"name": "r²SCAN+rVV10, with Bader's analysis of the density", "program": "our DFT code", "known_error": "In our tests on over 100 crystals, our DFT code's and VASP's mean charges of an element differed by 0.01 e in the median, and by about 0.3 e at most, in perchlorates, where our DFT code's match a calculation with all the electrons."}, "notes": ["Sites are numbered by element in the order of the structure's list, and are given only where an element's atoms differ by 0.05 e or more.", "A Bader charge is not an oxidation state: in a salt it's usually smaller, and in an alloy it also counts how the atoms share the space.", "Our own script averages the atoms' charges, and gives any maximum of the density on a bond between two like atoms of a non-metal or metalloid to those atoms.", "The remaining notes are on the crystal's structure and ground state.", "r²SCAN+rVV10 puts Cu's and Ag's filled d levels too high, so such a compound's gap is typically 0.6 to 1.1 eV too narrow, and can close."], "values": {"mean_charges_e": {"Ag": 0.66, "C": 1.06, "O": -1.27, "N": -0.98, "H": 0.15}, "charges_of_unlike_sites_e": {"C1": 1.07, "C2": 1.78, "C3": 1.06, "C4": 0.32, "N1": -0.77, "N2": -1.28, "N3": -0.9, "H1": 0.18, "H2": 0.11, "H3": 0.07, "H4": 0.21}, "mean_basin_volumes_Å3": {"Ag": 21.1, "C": 7.3, "O": 16.3, "N": 11.6, "H": 5.6}}, "structure": {"cell": {"a": 6.898, "b": 6.392, "c": 12.78}, "sites": [["Ag", "4a", 0.1329, 0.0856, 0], ["C", "4a", 0.1117, 0.5801, 0.0016], ["C", "4a", 0.1126, 0.8417, 0.3128], ["C", "4a", 0.2267, 0.4791, 0.1472], ["C", "4a", 0.2286, 0.8323, 0.7281], ["O", "4a", 0.0007, 0.6901, 0.3208], ["O", "4a", 0.1138, 0.0047, 0.3685], ["N", "4a", 0.1492, 0.7543, 0.0532], ["N", "4a", 0.1572, 0.4063, 0.0569], ["N", "4a", 0.2248, 0.6873, 0.1454], ["H", "4a", 0.0495, 0.5758, 0.9243], ["H", "4a", 0.0926, 0.7856, 0.7652], ["H", "4a", 0.2068, 0.9857, 0.6925], ["H", "4a", 0.2167, 0.39, 0.7125]], "relaxed_in": "r²SCAN+rVV10", "starting_structure": "a measured one from the Crystallography Open Database"}, "ground_state": {"method": "r²SCAN+rVV10", "program": "our DFT code", "energy_above_hull_meV_per_atom": 250, "magnetic_order": "none"}, "notes_on_the_results": {"notes": ["The remaining notes are on the crystal's structure and ground state.", "Its volume ends 7% smaller and its cell's a ends 7% shorter than in the measured structure from which it began."]}, "run_times": {"this_property": ["Our DFT code, r²SCAN+rVV10 single point with Bader charges (56 atoms, 64 k-points): 34 s on 16 vCPUs (AMD EPYC)."]}}